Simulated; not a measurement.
{"formula": "LaNiPtSb2", "space_group": "P4/nmm", "property": "plasma frequency and Fermi velocity", "method": {"name": "r²SCAN", "program": "The DFT code and BoltzTraP2 26.3.1", "known_error": "In our tests on 28 metals, its plasma frequencies missed the measured ones by 13% in the median and were mostly too high, most of all in the magnets Fe and FeSn, at 1.7 and 2.6 times the measured."}, "notes": ["BoltzTraP2 interpolated the bands from 1560 irreducible k-points. The sums over the Fermi surface are at 300 K, without spin–orbit coupling. The plasma frequency is Drude's, unscreened. All electrons are taken to have one mean free path λ, which isn't calculated. Correlations that make electrons heavier are left out."], "structure": {"origin_choice": 2, "cell": {"a": 4.636, "c": 9.979}, "sites": [["La", "2c", 0.25, 0.25, 0.246], ["Ni", "2c", 0.25, 0.25, 0.6114], ["Pt", "2a", 0.75, 0.25, 0], ["Sb", "2b", 0.75, 0.25, 0.5], ["Sb", "2c", 0.25, 0.25, 0.8612]], "relaxed_in": "r²SCAN", "starting_structure": "a calculated one from the Open Quantum Materials Database"}, "values": {"plasma_frequency_eV": 3.89, "rms_fermi_velocity_1e5_m_per_s": 6.16, "resistivity_times_mean_free_path_1e-16_ohm_m2": 21.0, "lowest_plasma_frequency_eV": 3.23, "highest_plasma_frequency_eV": 4.19, "resistivity_times_mean_free_path_along_best_axis_1e-16_ohm_m2": 17.8, "resistivity_times_mean_free_path_along_worst_axis_1e-16_ohm_m2": 32.8}, "ground_state": {"method": "r²SCAN", "program": "dft", "energy_above_hull_meV_per_atom": 44, "magnetic_order": "none"}, "notes_on_the_results": {"notes": ["The plasma frequency is 4.19 eV in the ab plane and 3.23 along c, with a root mean square of 3.89. On their own k-mesh, these sums have 0.33 states per eV and atom at the Fermi level.", "The resistivity times λ is 17.8 × 10⁻¹⁶ Ω m² in the ab plane and 32.8 along c, with a harmonic mean of 21.0."]}, "run_times": {"this_property": ["r²SCAN single point with band energies (10 atoms, 196 k-points, bands at 50 k-points): 20 s on 4 vCPUs (AMD EPYC).", "r²SCAN single point with band energies, 9 runs (10 atoms, 196 k-points): from 10 s (bands at 105 k-points) to 29 s (bands at 780 k-points) on 16 vCPUs, summing to 3.1 min.", "BoltzTraP2, band interpolation and Boltzmann transport, 5 runs (10 atoms, 7 bands): from 5 s (50 irreducible k-points) to 22 s (1,560 irreducible k-points) on 4 vCPUs (AMD EPYC), summing to 46 s.", "Together these used 54 vCPU-minutes."]}}